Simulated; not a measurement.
{"layers_of": "Ru", "formula": "Ru", "series": "Only the coverage changes.", "face": "CsCl-type RuSi(110)", "about": "Part of a network of reactions for the thermal atomic layer deposition of RuSi on itself. The slab was cut from the crystal at rev-vdW-DF2's lattice (a = 2.931 Å), and is 6.3 Å thick, with its lowest 50% of atoms held and Ru and Si outermost. In rev-vdW-DF2 it had the lowest surface energy of 8 endings of 5 low-index faces that aren't polar, each in its smallest cell, at chemical potentials midway between those of the film's equilibria with its two neighbouring solids. In rev-vdW-DF2's tests of this slab with Cl, CO and an adatom, a finer k-mesh than the energies' moved an energy of adsorption by up to 0.03 eV (1.5%), a wider cell (where the site was the same) by 0.02 eV (1.1%), and more held layers by 0.04 eV (2.2%), where the percentages are of those energies' mean size. The film is taken to be this form of the crystal, though it may grow in another, or be amorphous.", "method": "Plane-wave PAW DFT in our DFT code. rev-vdW-DF2 made the structures and vibrations, from starts that learned potentials proposed, and r²SCAN+rVV10, optB88-vdW and RPBE are single points on those structures. optB88-vdW is close kin to rev-vdW-DF2, so their agreement shows little. RPBE has no dispersion, so it binds large fragments too weakly, to the slab and to each other. A star marks what is adsorbed. Energies are electronic, with no zero-point energy unless they say so. PET-MAD ran with D3 dispersion. The slab is Ru32Si32, with its lowest 32 atoms held, in a cell of 0.97 nm² by 22.5 Å, with a dipole correction. Its k-mesh is 2×2 shifted for structures and 3×3 for energies, which are extrapolated from a Gaussian smearing of 0.2 eV. Each energy had a search for lower electronic states. rev-vdW-DF2's also tested for a magnet, and the other methods have spin only where it found one. But r²SCAN+rVV10, which favours magnets, was tried with spin on this layer in any case. Each layer is the lowest that was found with every copy whole and touching the slab, and with no atom of the slab over about 1.8 Å from its site. It has to repeat with the cell, so an order that doesn't fit is missed. Copies may not come within bonding distance, of about 1.25 single bonds, except by metal, Si or B atoms, or as bare P. Nothing here tests a layer against breaking up, or against a compound of the film.", "known_errors": ["Against 9 binding energies of H, O and small molecules on Ru, Rh and Ir, derived from measurements, the mean absolute error was 0.33 eV (29% of the mean size) in rev-vdW-DF2, 0.49 (43%) in r²SCAN+rVV10, 0.33 (29%) in optB88-vdW and 0.29 (25%) in RPBE. In rev-vdW-DF2, all of them were too strong. RPBE's error is mostly that of NH₃ and two alkanes, which it binds too weakly or not at all. In rev-vdW-DF2, 7 differences between them of over 0.2 eV (0.61 on average) were 25% off, and 100% had the right sign. So rev-vdW-DF2 missed our pass mark (0.2 eV and 25%, with differences under 50% off and 85% right in sign). Trends between faces are barely tested. No measured case had a halogen, a precursor or a large ligand, or was on Mo or a compound.", "Against the 7 densest layers seen in vacuum on Ru and Rh, the mean absolute error was 0.10 of a layer (17% of the mean size) in rev-vdW-DF2, 0.14 (23%) in r²SCAN+rVV10, 0.10 (17%) in optB88-vdW and 0.08 (14%) in RPBE. Ours end where one more molecule binds by under 30 kT, partly at assumed temperatures, and Cl's and Br's were 56% and 31% too dense in rev-vdW-DF2, though slow sticking may limit the measured ones. Against 2 measured falls of binding with coverage on Ru, the mean absolute error was 0.18 eV (41% of the mean size) in rev-vdW-DF2, 0.15 (34%) in r²SCAN+rVV10, 0.18 (40%) in optB88-vdW and 0.07 (16%) in RPBE. So rev-vdW-DF2 met our pass mark (20% in the layers, and 0.2 eV and 50% in the falls). No measured case was of a large ligand, or on Mo or a compound.", "For 42 random fragments and faces, a search twice as long from another seed differed by 0.010 eV a copy on average over 216 counts (4% of their mean change with coverage), and 0.24 at worst, where no atom of the slab had moved by over 0.8 Å. Where one had, it was 0.037 eV a copy on average over 69 counts (11% of their mean change with coverage), and 0.23 at worst.", "In 54 random cases with no spin in the narrower cells, VASP's r²SCAN+rVV10 gave the changes in a copy's mean energy with coverage within 0.011 eV of this program's on average (2.4% of their mean size), and 0.05 eV at worst."], "search": "At each count the learned potential PET-MAD began 64 to 80 relaxations, of ordered and random arrangements and of changes to the lowest. Another learned potential also ranked the lowest, with short anneals. DFT relaxed up to 4 of each count, and a lower one may exist.", "reaction": "Ru(solid) → Ru*", "how_to_read": "A further copy's energy is the mean for those added since the row before. Structures have z from the clean slab's highest atom. Only the last listed copy vibrates, with everything else still, and it needn't be a typical one.", "clean_face_in_rev-vdW-DF2": {"sides_Å": [[10.15, 0.0], [-3.38, 9.57]], "repeats_of_its_smallest_cell": 8, "work_function_eV": 5.14, "highest_atoms_Å": "Si 6.77 5.98 -2.09; Si 1.69 5.98 -2.09; Si 5.08 3.59 -2.09; Si 8.46 1.20 -2.09; Si 0.00 3.59 -2.09; Si 3.38 1.20 -2.09; Si 3.38 8.38 -2.09; Si -1.69 8.37 -2.09; Ru 4.23 5.98 -2.18; Ru -0.85 5.98 -2.18; Ru 2.54 3.59 -2.18; Ru 5.92 1.20 -2.18; Ru 7.61 3.59 -2.18; Ru 0.85 1.20 -2.18; Ru 0.85 8.37 -2.18; Ru 5.92 8.37 -2.18; Si 5.08 7.18 0.00; Si 0.00 7.18 0.00; Si 3.39 4.79 0.00; Si 6.77 2.39 0.00; Si -1.69 4.79 0.00; Si 1.69 2.39 0.00; Si 5.08 0.00 0.00; Si 0.00 0.00 0.00; Ru 5.92 4.79 -0.15; Ru 0.85 4.79 -0.15; Ru 4.23 2.39 -0.15; Ru 7.62 0.00 -0.15; Ru -0.85 2.39 -0.15; Ru 2.54 0.00 -0.15; Ru 2.54 7.18 -0.15; Ru -2.54 7.18 -0.15"}, "layers": [{"copies": 1, "per_nm²": 1.0, "each_further_copy_eV": {"rev-vdW-DF2": 1.86, "r²SCAN+rVV10": 1.65, "optB88-vdW": 1.77, "RPBE": 1.63, "range": "0.23 eV, 13% of their mean size (0.21 eV without RPBE)", "signs": "agree"}, "in_rev-vdW-DF2": {"copies_by_their_bonds": {"Ru to 2 Ru and 2 Si": 1}, "bonds_to_the_slab_Å": {"Ru–Ru": "2.63 to 2.65", "Ru–Si": "2.26"}, "mean_bader_charge_e": -0.67, "work_function_eV": 4.81, "moment_of_the_cell_μB": 1.01, "largest_move_of_a_slab_atom_Å": 0.26, "the_last_copy's_wavenumbers_cm-1": "73 170 189", "structure_Å": "Ru 7.63 3.58 1.47"}}, {"copies": 4, "per_nm²": 4.1, "each_further_copy_eV": {"rev-vdW-DF2": 1.49, "r²SCAN+rVV10": 1.55, "optB88-vdW": 1.46, "RPBE": 1.34, "range": "0.21 eV, 14% of their mean size (0.09 eV without RPBE)", "signs": "agree"}, "mean_of_all_copies_eV": {"rev-vdW-DF2": 1.58, "r²SCAN+rVV10": 1.58, "optB88-vdW": 1.54, "RPBE": 1.41}, "in_rev-vdW-DF2": {"copies_by_their_bonds": {"Ru to 2 Ru and 2 Si": 4}, "bonds_to_the_slab_Å": {"Ru–Ru": "2.52 to 2.92", "Ru–Si": "2.27 to 2.95"}, "to_the_nearest_other_copy_Å": "2.36 to 2.50", "contacts_of_bonding_length_between_copies": {"Ru–Ru": 4}, "mean_bader_charge_e": -0.36, "work_function_eV": 4.61, "largest_move_of_a_slab_atom_Å": 0.26, "the_last_copy's_wavenumbers_cm-1": "139 162 180", "structure_Å": "Ru 5.85 8.41 1.79; Ru 5.89 1.16 1.65; Ru 4.10 6.07 1.66; Ru 3.50 8.48 1.98"}}, {"copies": 6, "per_nm²": 6.2, "each_further_copy_eV": {"rev-vdW-DF2": 0.93, "r²SCAN+rVV10": 1.03, "optB88-vdW": 0.89, "RPBE": 0.83, "range": "0.20 eV, 22% of their mean size (0.14 eV without RPBE)", "signs": "agree"}, "mean_of_all_copies_eV": {"rev-vdW-DF2": 1.37, "r²SCAN+rVV10": 1.39, "optB88-vdW": 1.32, "RPBE": 1.22}, "in_rev-vdW-DF2": {"copies_by_their_bonds": {"Ru to 2 Ru and 2 Si": 5, "Ru to 1 Ru and 2 Si": 1}, "bonds_to_the_slab_Å": {"Ru–Ru": "2.52 to 2.93", "Ru–Si": "2.32 to 2.95"}, "to_the_nearest_other_copy_Å": "2.45 to 2.59", "contacts_of_bonding_length_between_copies": {"Ru–Ru": 9}, "mean_bader_charge_e": -0.33, "work_function_eV": 4.67, "largest_move_of_a_slab_atom_Å": 0.37, "the_last_copy_is_bonded": "Ru to 2 Ru and 2 Si", "the_last_copy's_wavenumbers_cm-1": "113 154 181", "structure_Å": "Ru 4.30 5.95 1.70; Ru -0.74 5.91 1.90; Ru 2.93 3.31 1.90; Ru 1.83 5.59 1.86; Ru 0.41 3.59 1.86; Ru 0.90 1.15 1.70"}}, {"copies": 8, "per_nm²": 8.2, "each_further_copy_eV": {"rev-vdW-DF2": 0.53, "r²SCAN+rVV10": 0.59, "optB88-vdW": 0.52, "RPBE": 0.4, "range": "0.19 eV, 37% of their mean size (0.07 eV without RPBE)", "signs": "agree"}, "mean_of_all_copies_eV": {"rev-vdW-DF2": 1.16, "r²SCAN+rVV10": 1.19, "optB88-vdW": 1.12, "RPBE": 1.02}, "in_rev-vdW-DF2": {"copies_by_their_bonds": {"Ru to 2 Ru and 1 Si": 4, "Ru to 1 Ru and 2 Si": 4}, "bonds_to_the_slab_Å": {"Ru–Ru": "2.57 to 2.62", "Ru–Si": "2.40 to 2.42"}, "to_the_nearest_other_copy_Å": "2.58", "contacts_of_bonding_length_between_copies": {"Ru–Ru": 16}, "mean_bader_charge_e": -0.25, "work_function_eV": 4.66, "largest_move_of_a_slab_atom_Å": 0.14, "the_last_copy_is_bonded": "Ru to 2 Ru and 1 Si", "the_last_copy's_wavenumbers_cm-1": "132 153 193", "structure_Å": "Ru -0.47 3.92 1.89; Ru 2.92 8.70 1.89; Ru 2.11 3.89 1.90; Ru 5.50 8.67 1.90; Ru 3.81 6.28 1.90; Ru 0.42 1.50 1.90; Ru 7.99 1.53 1.89; Ru 1.23 6.31 1.89"}}, {"copies": 10, "per_nm²": 10.3, "mean_of_all_copies_eV": {"rev-vdW-DF2": 1.07, "r²SCAN+rVV10": 1.1, "optB88-vdW": 1.03, "RPBE": 0.96}, "in_rev-vdW-DF2": {"copies_by_their_bonds": {"Ru to 2 Ru and 2 Si": 8, "Ru to 2 Ru and 1 Si": 2}, "bonds_to_the_slab_Å": {"Ru–Ru": "2.53 to 3.02", "Ru–Si": "2.30 to 3.01"}, "to_the_nearest_other_copy_Å": "2.39 to 2.54", "contacts_of_bonding_length_between_copies": {"Ru–Ru": 20}, "mean_bader_charge_e": -0.21, "work_function_eV": 5.09, "largest_move_of_a_slab_atom_Å": 0.95, "the_last_copy_is_bonded": "Ru to 2 Ru and 2 Si", "the_last_copy's_wavenumbers_cm-1": "106 156 202", "structure_Å": "Ru -3.44 5.92 2.07; Ru 1.66 5.82 2.14; Ru 4.22 5.81 1.89; Ru -0.96 6.16 1.83; Ru 5.25 3.11 2.06; Ru 0.10 3.81 2.12; Ru 2.75 3.55 1.88; Ru -2.42 3.69 1.86; Ru 0.78 8.17 1.89; Ru 3.97 1.09 1.97"}}, {"copies": 12, "per_nm²": 12.3, "mean_of_all_copies_eV": {"rev-vdW-DF2": 0.88, "r²SCAN+rVV10": 0.93, "optB88-vdW": 0.85, "RPBE": 0.8}, "in_rev-vdW-DF2": {"copies_by_their_bonds": {"Ru to 2 Ru and 1 Si": 4, "Ru to 1 Ru and 2 Si": 4, "Ru to 2 Ru and 2 Si": 4}, "bonds_to_the_slab_Å": {"Ru–Ru": "2.56 to 3.07", "Ru–Si": "2.37 to 3.04"}, "to_the_nearest_other_copy_Å": "2.43 to 2.58", "contacts_of_bonding_length_between_copies": {"Ru–Ru": 27}, "mean_bader_charge_e": -0.17, "work_function_eV": 5.2, "largest_move_of_a_slab_atom_Å": 0.96, "the_last_copy_is_bonded": "Ru to 2 Ru and 2 Si", "the_last_copy's_wavenumbers_cm-1": "157 162 203", "structure_Å": "Ru 6.36 5.93 2.06; Ru 1.10 6.40 1.87; Ru 3.65 6.24 2.22; Ru -1.50 6.68 2.25; Ru 4.67 3.88 1.99; Ru -0.53 4.40 2.00; Ru 2.10 4.05 2.22; Ru 7.32 3.56 1.89; Ru -0.03 8.75 2.25; Ru 3.29 1.60 2.06; Ru 2.43 8.61 2.00; Ru 5.85 1.48 1.89"}}, {"copies": 14, "per_nm²": 14.4, "mean_of_all_copies_eV": {"rev-vdW-DF2": 0.82, "r²SCAN+rVV10": 0.84, "optB88-vdW": 0.81, "RPBE": 0.74}, "in_rev-vdW-DF2": {"copies_by_their_bonds": {"Ru to 2 Ru and 1 Si": 6, "Ru to 2 Ru and 2 Si": 5, "Ru to 1 Ru and 2 Si": 3}, "bonds_to_the_slab_Å": {"Ru–Ru": "2.54 to 3.08", "Ru–Si": "2.38 to 2.72"}, "to_the_nearest_other_copy_Å": "2.45 to 2.64", "contacts_of_bonding_length_between_copies": {"Ru–Ru": 35}, "mean_bader_charge_e": -0.19, "work_function_eV": 5.28, "largest_move_of_a_slab_atom_Å": 0.15, "the_last_copy_is_bonded": "Ru to 2 Ru and 1 Si", "the_last_copy's_wavenumbers_cm-1": "129 176 196", "structure_Å": "Ru -0.94 6.05 1.89; Ru 4.24 6.09 1.88; Ru 7.15 3.78 2.06; Ru 4.64 3.60 2.12; Ru 3.12 8.38 2.05; Ru -0.42 3.55 2.04; Ru 2.04 3.94 2.22; Ru 5.80 1.28 1.88; Ru 8.37 1.45 2.05; Ru 1.59 6.40 2.04; Ru 0.51 8.76 2.07; Ru 0.75 1.15 1.88; Ru 5.76 8.49 1.89; Ru 3.23 1.60 2.12"}}, {"copies": 16, "per_nm²": 16.5, "each_further_copy_eV": {"rev-vdW-DF2": -0.19, "r²SCAN+rVV10": -0.1, "optB88-vdW": -0.16, "RPBE": -0.1, "range": "0.09 eV, 65% of their mean size (0.09 eV without RPBE)", "signs": "agree"}, "mean_of_all_copies_eV": {"rev-vdW-DF2": 0.7, "r²SCAN+rVV10": 0.72, "optB88-vdW": 0.69, "RPBE": 0.64}, "in_rev-vdW-DF2": {"copies_by_their_bonds": {"Ru to 2 Ru and 2 Si": 8, "Ru to 2 Ru": 8}, "bonds_to_the_slab_Å": {"Ru–Ru": "2.62 to 3.00", "Ru–Si": "2.41"}, "to_the_nearest_other_copy_Å": "2.49 to 2.57", "contacts_of_bonding_length_between_copies": {"Ru–Ru": 44}, "mean_bader_charge_e": -0.17, "work_function_eV": 5.37, "largest_move_of_a_slab_atom_Å": 0.14, "the_last_copy_is_bonded": "Ru to 2 Ru and 2 Si", "the_last_copy's_wavenumbers_cm-1": "163 163 188", "structure_Å": "Ru 0.70 8.48 1.87; Ru 4.95 3.41 2.29; Ru -1.82 8.20 2.30; Ru -0.13 3.41 2.30; Ru 3.26 8.20 2.30; Ru 4.38 5.88 1.87; Ru 5.77 8.48 1.87; Ru 8.59 1.38 2.30; Ru 1.82 6.16 2.30; Ru 6.90 6.16 2.30; Ru -0.70 5.88 1.87; Ru 7.46 3.70 1.87; Ru 1.00 1.09 1.87; Ru 2.39 3.70 1.87; Ru 3.51 1.38 2.30; Ru 6.07 1.09 1.87"}}], "denser_layers": "With 17 copies PET-MAD's relaxations left no such layer: a copy rose out of contact with the slab (32 starts). DFT didn't try that count. So the last row is where the search ended, and a real layer may saturate before or after it.", "unevenness": "In rev-vdW-DF2 these counts lie above patches of a thinner and a denser layer: 4 (3.56 eV a cell), 6 (4.02 eV a cell), 8 (3.69 eV a cell), 10 (3.73 eV a cell), 12 (2.25 eV a cell), 14 (1.76 eV a cell). Either the copies gather into islands, or the denser layer rebuilds the face, or the cell or the search missed a lower arrangement.", "whether_the_methods_agree_on_further_copies": {"margin_eV": 0.05, "on_each_member's_sign": {"agree": 5, "disagree": 0}, "on_each_pair's_order": {"agree": 10, "disagree": 0}}, "doubts": ["Some of these results are doubtful; see the notes after them."], "notes_on_the_results": {"doubts": ["The layer of 4 has a moment in r²SCAN+rVV10 that differs from rev-vdW-DF2's by over 2 μB, so that energy may include the slab's own magnetism.", "The layer of 8 has a moment in r²SCAN+rVV10 that differs from rev-vdW-DF2's by over 2 μB, so that energy may include the slab's own magnetism.", "The layer of 8 had the program's warning on its electronic state: lower energy magnetic state.", "The layer of 10 has a moment in r²SCAN+rVV10 that differs from rev-vdW-DF2's by over 2 μB, so that energy may include the slab's own magnetism.", "The layer of 10 had the program's warning on its electronic state: lower energy magnetic state.", "The layer of 14 had the program's warning on its electronic state: changed order, unconfirmed state.", "The layer of 16 has a moment in r²SCAN+rVV10 that differs from rev-vdW-DF2's by over 2 μB, so that energy may include the slab's own magnetism.", "The layer of 16 had the program's warning on its electronic state: lower energy magnetic state, saddle point, unconfirmed state.", "With 10, 12 in the cell, atoms of the slab move by up to 1.0 Å, which the listed structures don't show. So those energies include a lifting of atoms or a rebuilding of the face, which wasn't searched for itself. They can lie several eV a cell above the lowest, so no further copy's energy is listed between such a row and the next."]}, "run_times": ["a search for a fragment's layers with the learned potential PET-MAD (84 atoms): 1,444 s on 16 vCPUs (AMD EPYC).", "anneals by molecular dynamics, and relaxations with a learned potential, and not DFT, 8 runs (65 to 80 atoms): 26 to 152 s each on one shared H100.", "relaxations with a learned potential, and not DFT, 8 runs (65 to 80 atoms): 1 to 2 s each on one shared H100.", "rev-vdW-DF2 relaxation of a slab in our DFT code, 32 runs (64 to 80 atoms): 22 to 632 s each on 16 vCPUs (AMD EPYC, Intel Xeon).", "rev-vdW-DF2 single point on a slab in our DFT code, with a search for lower electronic states, 10 runs (64 to 80 atoms): 13 to 309 s each on 16 vCPUs (AMD EPYC).", "r²SCAN+rVV10 single point on a slab in our DFT code, with a search for lower electronic states, 16 runs (64 to 80 atoms): 57 to 2,006 s each on 16 vCPUs (AMD EPYC, Intel Xeon).", "optB88-vdW single point on a slab in our DFT code, with a search for lower electronic states, 9 runs (64 to 80 atoms): 25 to 149 s each on 16 vCPUs (AMD EPYC).", "RPBE single point on a slab in our DFT code, with a search for lower electronic states, 9 runs (64 to 80 atoms): 15 to 155 s each on 16 vCPUs (AMD EPYC).", "rev-vdW-DF2 force constants of an adsorbate by finite differences in our DFT code, 8 runs (65 to 80 atoms): 71 to 127 s each on 16 vCPUs (AMD EPYC)."]}